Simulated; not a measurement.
{"formula": "Sr2Sn3", "space_group": "P4/mbm", "property": "plasma frequency and Fermi velocity", "method": {"name": "r²SCAN", "program": "The DFT code and BoltzTraP2 26.3.1", "known_error": "In our tests on 28 metals, its plasma frequencies missed the measured ones by 13% in the median and were mostly too high, most of all in the magnets Fe and FeSn, at 1.7 and 2.6 times the measured."}, "notes": ["BoltzTraP2 interpolated the bands from 1098 irreducible k-points. The sums over the Fermi surface are at 300 K, without spin–orbit coupling. The plasma frequency is Drude's, unscreened. All electrons are taken to have one mean free path λ, which isn't calculated. Correlations that make electrons heavier are left out."], "structure": {"cell": {"a": 8.087, "c": 4.973}, "sites": [["Sr", "4g", 0.175, 0.675, 0], ["Sn", "2b", 0, 0, 0.5], ["Sn", "4h", 0.3736, 0.8736, 0.5]], "relaxed_in": "r²SCAN", "starting_structure": "a calculated one from the Alexandria database"}, "values": {"plasma_frequency_eV": 3.77, "rms_fermi_velocity_1e5_m_per_s": 6.23, "resistivity_times_mean_free_path_1e-16_ohm_m2": 23.1, "lowest_plasma_frequency_eV": 3.04, "highest_plasma_frequency_eV": 4.08, "resistivity_times_mean_free_path_along_best_axis_1e-16_ohm_m2": 21.1, "resistivity_times_mean_free_path_along_worst_axis_1e-16_ohm_m2": 28.1}, "ground_state": {"method": "r²SCAN", "program": "dft", "energy_above_hull_meV_per_atom": 54, "magnetic_order": "none"}, "notes_on_the_results": {"notes": ["The plasma frequency is 4.08 eV in the ab plane and 3.04 along c, with a root mean square of 3.77. On their own k-mesh, these sums have 0.45 states per eV and atom at the Fermi level.", "The resistivity times λ is 21.1 × 10⁻¹⁶ Ω m² in the ab plane and 28.1 along c, with a harmonic mean of 23.1."]}, "run_times": {"this_property": ["r²SCAN single point with band energies (10 atoms, 144 k-points, bands at 36 k-points): 20 s on 4 vCPUs (AMD EPYC).", "r²SCAN single point with band energies, 8 runs (10 atoms, 144 k-points): from 9 s (bands at 75 k-points) to 34 s (bands at 320 k-points) on 16 vCPUs, summing to 2.8 min.", "BoltzTraP2, band interpolation and Boltzmann transport, 5 runs (10 atoms, 7 bands): from 5 s (36 irreducible k-points) to 13 s (1,098 irreducible k-points) on 4 vCPUs (AMD EPYC), summing to 36 s.", "Together these used 49 vCPU-minutes."]}}